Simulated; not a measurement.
{"series": "The A step (close-packed, with a square microfacet) between (111) terraces, on the (112) faces of fluorite crystals", "what_changes": "the crystal", "about": "These values are gathered from the members' own records, and the series may have further members that aren't given here. A pair of members is compared in the methods that have both. The methods disagree on it if two put it in opposite orders, each by more than any stated margin, and it's otherwise too close to tell if one is within that margin. Signs are counted likewise. A percentage is null where the mean size is within the margin. Agreement between methods doesn't show that they're right.", "quantities": [{"quantity": "the step's energy, in meV/Å, with its lowest ending and the chemical potentials midway", "methods_and_checks": ["Single points in VASP on PBEsol's structures, each stretched to the method's own bulk lattice, at 0 K and with no reconstruction. The slabs are about 18 Å thick, with 0.3 eV of smearing. The method missed our check against 13 measured step energies: r²SCAN+rVV10 was within 20% on Cu, Ag, Pt and Pb, but far off on TiN(111) and Nb(110). Its dipoles were 28% and 76% under two measured ones."], "members": [{"member": "CoSi₂", "r²SCAN+rVV10": 227.2, "PBEsol": 221.5, "RPBE": 213.9, "LDA": 233.0}, {"member": "NiSi₂", "r²SCAN+rVV10": 207.2, "PBEsol": 211.3, "RPBE": 161.6, "LDA": 221.7}], "agreement": {"margin": 3.0, "all methods": {"on_each_member's_sign": {"agree": 2, "disagree": 0}, "on_each_pair's_order": {"agree": 1, "disagree": 0}}, "PBEsol against r²SCAN+rVV10": {"on_each_member's_sign": {"agree": 2, "disagree": 0}, "on_each_pair's_order": {"agree": 1, "disagree": 0}, "mean_difference": -0.8, "mean_absolute_difference_as_percent_of_the_mean_size": 2.3, "mean_absolute_difference_in_changes_between_members_as_percent_of_their_mean_size": 49.0}, "RPBE against r²SCAN+rVV10": {"on_each_member's_sign": {"agree": 2, "disagree": 0}, "on_each_pair's_order": {"agree": 1, "disagree": 0}, "mean_difference": -29.4, "mean_absolute_difference_as_percent_of_the_mean_size": 13.6, "mean_absolute_difference_in_changes_between_members_as_percent_of_their_mean_size": 161.5}, "LDA against r²SCAN+rVV10": {"on_each_member's_sign": {"agree": 2, "disagree": 0}, "on_each_pair's_order": {"agree": 1, "disagree": 0}, "mean_difference": 10.2, "mean_absolute_difference_as_percent_of_the_mean_size": 4.7, "mean_absolute_difference_in_changes_between_members_as_percent_of_their_mean_size": 43.5}}}, {"quantity": "the step's dipole, in debye for each period, with its lowest ending and the chemical potentials midway", "methods_and_checks": ["Single points in VASP on PBEsol's structures, each stretched to the method's own bulk lattice, at 0 K and with no reconstruction. The slabs are about 18 Å thick, with 0.3 eV of smearing. The method missed our check against 13 measured step energies: r²SCAN+rVV10 was within 20% on Cu, Ag, Pt and Pb, but far off on TiN(111) and Nb(110). Its dipoles were 28% and 76% under two measured ones."], "members": [{"member": "CoSi₂", "r²SCAN+rVV10": 0.335, "PBEsol": 0.287, "RPBE": 0.252, "LDA": 0.294}, {"member": "NiSi₂", "r²SCAN+rVV10": -0.272, "PBEsol": -0.271, "RPBE": -0.207, "LDA": -0.3}], "agreement": {"margin": 0.02, "all methods": {"on_each_member's_sign": {"agree": 2, "disagree": 0}, "on_each_pair's_order": {"agree": 1, "disagree": 0}}, "PBEsol against r²SCAN+rVV10": {"on_each_member's_sign": {"agree": 2, "disagree": 0}, "on_each_pair's_order": {"agree": 1, "disagree": 0}, "mean_difference": -0.0235, "mean_absolute_difference_as_percent_of_the_mean_size": 8.1, "mean_absolute_difference_in_changes_between_members_as_percent_of_their_mean_size": 8.1}, "RPBE against r²SCAN+rVV10": {"on_each_member's_sign": {"agree": 2, "disagree": 0}, "on_each_pair's_order": {"agree": 1, "disagree": 0}, "mean_difference": -0.009, "mean_absolute_difference_as_percent_of_the_mean_size": 24.4, "mean_absolute_difference_in_changes_between_members_as_percent_of_their_mean_size": 24.4}, "LDA against r²SCAN+rVV10": {"on_each_member's_sign": {"agree": 2, "disagree": 0}, "on_each_pair's_order": {"agree": 1, "disagree": 0}, "mean_difference": -0.0345, "mean_absolute_difference_as_percent_of_the_mean_size": 11.4, "mean_absolute_difference_in_changes_between_members_as_percent_of_their_mean_size": 2.1}}}]}